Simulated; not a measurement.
{"material": "amorphous SiO₂/largely crystalline HfO₂ with an oxide layer of 75% Ge and 25% Be", "family": "dipole layers between amorphous silica and largely crystalline hafnia", "design": {"dopant": "Ge", "codopant": "Be", "share": 25}, "added_cations_1e14_per_cm2": {"Be": 1.81, "Ge": 5.44}, "method": "Learned potentials made this structure. NEP89 quenched the two films, and PET-MAD relaxed them, and then, with every mass set to 25 u, melted the middle of the stack at 5000 K, held it at 3200 K for 4.5 ps, cooled it to 1400 K in 9 ps and then to 100 K, and relaxed it. r²SCAN at 500 eV (PAW, Γ point, dipole correction) then relaxed it for up to 12 steps, towards 0.12 eV/Å. Atoms tagged 0 stayed where the potentials put them, and those tagged 2 moved as one body. The undoped stacks' and crystalline oxides' values were calculated beforehand in the DFT code, with the same PAW files. A threshold shift is the vacuum step of a blank, which is the same stack with a layer of HfO₂, less this stack's.", "check_against_measurements": "This method missed its check: for six elements, differences between mean shifts were 0.32 V off, where 0.25 was allowed and predicting no change gives 0.44. That supports a large change's direction, and not its size. The other quantities are unchecked. No measured shift was compared for Be. No measured shift was compared for Ge.", "limits": "There is no silicon channel, gate metal or fixed charge, and the layer was put at the interface by hand. The potentials have no explicit long-range electrostatics. PET-MAD's energies favour large dipoles more than r²SCAN's do, so it probably exaggerates differences between layers. The slab's free faces can set its gap. The melt's height is fixed by an assumed volume for each oxide, which the added thickness mostly repeats.", "note": "This is one small glass. Its step scatters from glass to glass by 0.6 to 1.2 V, depending on the layer, so only the mean of many is a prediction. A state's shares are as the DFT code divides it among the atoms, and another division would give other shares.", "zero_of_the_shifts": "The blank only adds HfO₂ to HfO₂, which should shift nothing, yet its vacuum step lies 0.26 ± 0.05 V from that of the stack with no layer, for an unknown cause. So the zero of these shifts is unsure by about that much, and those from the blank were mostly more negative than the measured ones. This layer's mean shift is negative from the blank and positive from the stack with no layer, so the calculation doesn't show which way it moves a threshold.", "threshold_shift_of_all_cells_V": {"mean": -0.013, "standard_error": 0.083, "cells": 125, "mean_from_the_stack_with_no_layer": 0.26}, "r2SCAN": {"vacuum_step_hafnia_less_silica_eV": -3.362, "slab_gap_eV": 2.388, "highest_filled_state_shares": {"O": 0.95, "Si": 0.04, "Hf": 0.0, "Ge": 0.0, "Be": 0.02}, "lowest_empty_state_shares": {"O": 0.46, "Si": 0.0, "Hf": 0.45, "Ge": 0.09, "Be": 0.0}, "threshold_shift_V": 2.628, "largest_force_left_eV_per_angstrom": 0.641, "dopants": {"Be": {"effective_coordination_number": 3.32, "oxygen_bond_angstrom": 1.605, "share_of_its_oxygens_on_Si": 0.71, "share_of_its_oxygens_on_Hf": 0.43}, "Ge": {"effective_coordination_number": 4.31, "oxygen_bond_angstrom": 1.792, "share_of_its_oxygens_on_Si": 0.38, "share_of_its_oxygens_on_Hf": 0.65}}, "Si_O_Si_bridges": 39, "oxygens_on_one_Si": 18, "O_O_bonds": 0}, "structure_from_the_learned_potentials": {"cell_angstrom": [10.5, 10.5, 29.0], "elements": "O O Si O O O O O O O Si O O O Si Si O O Si Si O O Si Si O O Si O Si Si O Si Si Si Si Si O Si Si O Si O Si O O O O O Si O O O O O O Si O O O O O O O Si O O Si O O O O O O Hf Hf Hf O O O Hf O O O O O Hf O O O Hf Hf Hf O O O Hf O O O O O Hf O O O O O O O Hf O O O O Hf O Hf O O Hf Hf O O O Hf O O O O O Hf O Hf Hf Hf Hf O Hf O O O Hf O Hf O O Ge Ge O O O O O O O O Ge Be O O Be O O Ge Ge Ge", "tags": "1010001011010010111101101000001110001111111110101111000010000010000101112211222121112211111212222121121221212212111112122111222222211112111222211111111111111111111111", "positions_angstrom": [[8.441, 8.473, 10.32], [10.096, 2.97, 6.318], [2.847, 0.838, 12.275], [10.276, 7.886, 8.441], [8.275, 9.634, 7.798], [0.673, 5.413, 7.56], [8.468, 4.912, 10.564], [6.567, 9.819, 5.653], [1.216, 6.345, 10.008], [1.296, 0.571, 12.268], [7.968, 6.648, 6.667], [7.796, 7.776, 12.851], [10.433, 0.871, 7.862], [6.603, 4.826, 8.659], [7.271, 7.953, 11.31], [10.237, 1.318, 6.308], [5.869, 1.334, 15.568], [9.323, 10.457, 11.872], [6.478, 3.128, 12.46], [1.658, 5.081, 10.906], [8.426, 7.992, 5.811], [4.185, 3.543, 16.074], [5.405, 2.838, 15.199], [3.906, 7.888, 8.217], [4.12, 7.543, 12.198], [9.047, 0.356, 5.684], [1.273, 0.52, 8.694], [5.052, 3.951, 6.837], [8.095, 9.594, 6.185], [8.754, 8.41, 8.75], [2.008, 5.512, 12.437], [4.49, 8.801, 11.228], [3.118, 2.688, 9.928], [2.573, 0.771, 6.154], [4.541, 2.48, 7.288], [5.128, 10.182, 6.318], [3.742, 10.09, 11.781], [8.752, 1.391, 12.233], [10.154, 9.727, 15.949], [8.078, 6.043, 15.081], [6.898, 5.076, 10.246], [6.091, 9.051, 11.314], [1.32, 6.129, 13.759], [2.854, 4.283, 10.154], [1.132, 5.076, 14.998], [2.347, 10.496, 7.589], [5.307, 3.07, 13.593], [4.578, 6.407, 8.068], [9.536, 3.721, 10.326], [9.098, 2.323, 10.928], [6.574, 6.572, 10.785], [6.076, 3.936, 11.112], [7.896, 7.128, 8.236], [5.435, 1.147, 7.0], [3.135, 2.264, 6.492], [9.962, 4.317, 7.28], [9.276, 0.618, 16.005], [4.354, 2.448, 8.895], [2.32, 7.533, 7.978], [6.473, 6.124, 6.31], [8.878, 5.3, 6.557], [1.109, 0.936, 5.473], [4.075, 8.459, 9.712], [0.96, 6.769, 8.454], [9.624, 3.639, 8.727], [4.681, 8.892, 7.203], [5.628, 5.337, 7.46], [1.834, 1.962, 9.268], [3.78, 10.468, 5.394], [9.342, 8.546, 15.228], [3.409, 2.085, 11.396], [0.862, 10.087, 9.904], [5.832, 5.734, 21.595], [7.087, 2.232, 23.177], [8.529, 3.966, 18.332], [6.247, 2.034, 19.6], [8.555, 5.736, 21.782], [5.832, 2.233, 21.595], [5.795, 0.483, 23.552], [0.678, 3.966, 16.485], [5.793, 7.489, 23.551], [2.388, 2.4, 18.419], [10.191, 9.489, 17.619], [10.003, 7.494, 19.878], [0.54, 3.985, 23.543], [9.671, 7.484, 22.07], [1.863, 4.766, 18.021], [6.393, 8.039, 16.048], [7.348, 4.005, 20.023], [3.418, 0.52, 18.455], [8.64, 0.531, 18.087], [7.089, 9.231, 23.177], [9.307, 1.962, 13.645], [3.307, 2.235, 21.791], [5.835, 9.23, 21.593], [9.669, 3.984, 22.069], [0.541, 0.484, 23.544], [1.071, 2.173, 15.598], [8.557, 9.234, 21.783], [10.08, 3.977, 19.942], [10.077, 2.448, 17.949], [4.419, 7.487, 22.081], [7.34, 0.372, 19.84], [8.236, 7.483, 23.6], [2.981, 3.985, 23.603], [7.124, 9.876, 17.616], [5.793, 3.987, 23.552], [7.547, 2.247, 18.02], [8.234, 3.984, 23.595], [1.832, 9.233, 23.177], [3.437, 0.513, 16.434], [0.539, 7.484, 23.544], [4.754, 9.211, 17.925], [9.919, 0.443, 19.804], [3.763, 3.934, 17.974], [3.197, 1.177, 13.859], [0.729, 2.068, 19.532], [0.583, 5.728, 21.587], [4.787, 4.418, 19.735], [1.833, 5.732, 23.175], [7.088, 5.734, 23.176], [9.915, 5.306, 17.686], [4.499, 7.767, 19.955], [4.78, 0.377, 19.987], [9.67, 0.485, 22.071], [3.304, 9.237, 21.791], [2.98, 0.485, 23.606], [3.305, 5.736, 21.789], [0.58, 2.232, 21.589], [8.236, 0.483, 23.598], [4.421, 0.485, 22.082], [9.246, 3.474, 15.743], [5.488, 9.886, 16.079], [0.772, 9.1, 19.385], [6.202, 9.097, 19.452], [4.421, 3.987, 22.08], [6.822, 5.203, 17.928], [5.947, 6.226, 16.195], [4.404, 9.084, 14.657], [0.582, 9.23, 21.589], [8.553, 2.234, 21.783], [1.834, 2.234, 23.175], [2.979, 7.485, 23.604], [0.515, 5.808, 19.377], [10.313, 6.63, 13.369], [7.687, 4.131, 13.059], [8.078, 4.284, 14.707], [8.899, 7.325, 14.08], [2.394, 9.11, 18.111], [2.244, 7.335, 14.305], [1.878, 0.361, 19.771], [6.959, 7.212, 19.622], [0.408, 4.088, 11.064], [1.106, 9.955, 15.302], [4.82, 2.164, 18.255], [4.238, 6.336, 17.554], [6.327, 5.537, 19.713], [0.283, 10.455, 11.3], [6.588, 3.986, 15.626], [1.978, 7.166, 19.354], [9.693, 1.885, 15.074], [7.1, 1.648, 12.299], [4.815, 6.209, 14.609], [2.194, 0.837, 15.214], [3.946, 7.565, 13.925], [3.512, 7.709, 18.485]]}, "structure_after_r2SCAN": {"cell_angstrom": [10.5, 10.5, 29.0], "elements": "O O Si O O O O O O O Si O O O Si Si O O Si Si O O Si Si O O Si O Si Si O Si Si Si Si Si O Si Si O Si O Si O O O O O Si O O O O O O Si O O O O O O O Si O O Si O O O O O O Hf Hf Hf O O O Hf O O O O O Hf O O O Hf Hf Hf O O O Hf O O O O O Hf O O O O O O O Hf O O O O Hf O Hf O O Hf Hf O O O Hf O O O O O Hf O Hf Hf Hf Hf O Hf O O O Hf O Hf O O Ge Ge O O O O O O O O Ge Be O O Be O O Ge Ge Ge", "tags": "1010001011010010111101101000001110001111111110101111000010000010000101112211222121112211111212222121121221212212111112122111222222211112111222211111111111111111111111", "positions_angstrom": [[8.43, 8.501, 10.326], [10.096, 2.97, 6.318], [2.927, 0.872, 12.204], [10.276, 7.886, 8.441], [8.275, 9.634, 7.798], [0.673, 5.413, 7.56], [8.443, 4.913, 10.56], [6.567, 9.819, 5.653], [1.206, 6.375, 10.012], [1.367, 0.62, 12.323], [7.968, 6.648, 6.667], [7.907, 7.692, 12.846], [10.433, 0.871, 7.862], [6.603, 4.826, 8.659], [7.304, 7.922, 11.335], [10.237, 1.318, 6.308], [5.965, 1.051, 15.396], [9.393, 10.562, 12.06], [6.382, 3.131, 12.334], [1.691, 5.087, 10.835], [8.426, 7.992, 5.811], [4.37, 3.36, 15.948], [5.525, 2.576, 15.054], [3.906, 7.888, 8.217], [4.064, 7.579, 12.191], [9.047, 0.356, 5.684], [1.273, 0.52, 8.694], [5.052, 3.951, 6.837], [8.095, 9.594, 6.185], [8.754, 8.41, 8.75], [2.188, 5.461, 12.334], [4.524, 8.798, 11.22], [3.108, 2.708, 9.879], [2.573, 0.771, 6.154], [4.541, 2.48, 7.288], [5.128, 10.182, 6.318], [3.778, 10.141, 11.627], [8.688, 1.455, 12.2], [10.354, 9.48, 15.764], [8.312, 5.654, 14.89], [6.872, 5.086, 10.227], [6.121, 9.016, 11.452], [1.434, 6.006, 13.641], [2.835, 4.304, 10.014], [1.218, 4.857, 14.776], [2.347, 10.496, 7.589], [5.263, 2.936, 13.49], [4.578, 6.407, 8.068], [9.547, 3.769, 10.313], [9.15, 2.367, 10.957], [6.567, 6.573, 10.795], [5.971, 3.934, 11.001], [7.896, 7.128, 8.236], [5.435, 1.147, 7.0], [3.135, 2.264, 6.492], [9.962, 4.317, 7.28], [9.459, 0.373, 15.804], [4.354, 2.448, 8.895], [2.32, 7.533, 7.978], [6.473, 6.124, 6.31], [8.878, 5.3, 6.557], [1.109, 0.936, 5.473], [4.154, 8.429, 9.708], [0.96, 6.769, 8.454], [9.624, 3.639, 8.727], [4.681, 8.892, 7.203], [5.628, 5.337, 7.46], [1.822, 1.964, 9.266], [3.78, 10.468, 5.394], [9.556, 8.223, 15.188], [3.413, 2.172, 11.374], [0.836, 10.14, 9.949], [6.199, 5.545, 21.408], [7.454, 2.043, 22.99], [8.805, 3.765, 18.027], [6.561, 1.845, 19.394], [8.922, 5.547, 21.595], [6.2, 2.044, 21.407], [6.162, 0.294, 23.364], [0.909, 3.811, 16.316], [6.16, 7.3, 23.364], [2.757, 2.342, 18.481], [10.528, 9.323, 17.435], [10.344, 7.31, 19.706], [0.907, 3.796, 23.356], [10.038, 7.295, 21.882], [2.147, 4.624, 17.777], [6.818, 7.715, 15.708], [7.683, 3.82, 19.784], [3.722, 0.378, 18.241], [8.974, 0.307, 17.965], [7.456, 9.042, 22.99], [9.101, 2.165, 13.746], [3.674, 2.046, 21.604], [6.202, 9.04, 21.406], [10.036, 3.795, 21.882], [0.908, 0.295, 23.357], [1.046, 1.998, 15.29], [8.924, 9.044, 21.596], [10.427, 3.777, 19.758], [10.411, 2.206, 17.778], [4.786, 7.298, 21.894], [7.663, 0.17, 19.645], [8.603, 7.293, 23.412], [3.348, 3.795, 23.416], [7.541, 9.535, 17.459], [6.16, 3.798, 23.365], [7.868, 1.999, 17.834], [8.601, 3.795, 23.408], [2.199, 9.044, 22.989], [3.298, 0.584, 16.367], [0.906, 7.295, 23.357], [5.106, 9.092, 17.673], [10.245, 0.23, 19.658], [4.062, 3.822, 17.83], [3.371, 1.081, 13.78], [1.042, 1.886, 19.365], [0.95, 5.539, 21.4], [5.11, 4.237, 19.599], [2.2, 5.543, 22.988], [7.455, 5.545, 22.989], [10.202, 5.15, 17.53], [4.822, 7.621, 19.747], [5.131, 0.19, 19.796], [10.037, 0.296, 21.884], [3.672, 9.048, 21.604], [3.347, 0.296, 23.419], [3.672, 5.547, 21.602], [0.946, 2.043, 21.402], [8.603, 0.294, 23.411], [4.788, 0.296, 21.895], [9.408, 3.333, 15.828], [5.977, 9.529, 15.883], [1.127, 8.895, 19.179], [6.523, 8.904, 19.245], [4.788, 3.798, 21.892], [7.058, 4.968, 17.691], [6.293, 5.895, 15.868], [4.529, 8.86, 14.746], [0.949, 9.04, 21.402], [8.92, 2.044, 21.595], [2.201, 2.045, 22.988], [3.346, 7.295, 23.417], [0.829, 5.608, 19.179], [10.453, 6.514, 13.202], [7.54, 4.154, 12.913], [8.321, 3.774, 14.435], [9.012, 7.057, 13.999], [2.753, 8.895, 17.927], [2.352, 7.133, 14.352], [2.192, 0.16, 19.548], [7.261, 6.996, 19.406], [0.413, 4.138, 11.066], [1.25, 9.738, 15.018], [5.144, 2.017, 18.069], [4.555, 6.117, 17.382], [6.648, 5.326, 19.496], [0.33, 10.533, 11.358], [6.813, 3.613, 15.432], [2.304, 6.962, 19.178], [9.915, 1.744, 15.072], [7.063, 1.651, 12.195], [4.975, 6.033, 14.448], [2.239, 0.688, 15.004], [4.028, 7.405, 13.911], [3.829, 7.487, 18.287]]}, "run_times": ["melt and quench of 2 cells with the learned potential PET-MAD, 64 runs (166 atoms): 2,776 to 7,722 s each on 4 vCPUs (AMD EPYC, Intel Xeon).", "r²SCAN relaxation, 128 runs (166 atoms): 108 to 814 s each on 16 vCPUs (AMD EPYC, Intel Xeon).", "HSE06 single point, 4 runs (166 atoms): 473 to 689 s each on 16 vCPUs (AMD EPYC)."]}